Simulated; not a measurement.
{"formula": "Rb3Pm2AcSe6", "space_group": "C2/m", "property": "refractive index and optical absorption", "method": {"name": "r²SCAN+rVV10 by independent particles, moved to HSE06's gap, without excitons, local fields, phonons or spin–orbit coupling", "program": "our DFT code", "known_error": "We have no test with 4f electrons held in the core, and in our tests on 54 other crystals with direct gaps over 1.2 eV, it missed the refractive index measured below the gap by 3% on average."}, "notes": ["The 4f electrons of Pm are held in the core, so every transition from or to them is missing, and the real crystal can absorb light below these onsets.", "The onsets share the error of HSE06's gap. In our tests on six semiconductors with 4f electrons in the core, HSE06's gap was narrower than the measured one, mostly an edge of absorption, by 0.35 eV on average and by up to 0.6.", "Coordinates of k are in the reciprocal axes of the conventional cell.", "The remaining notes are on the crystal's structure and ground state.", "Pm is calculated as trivalent, with its 4f electrons held in the core, so their moment and levels are left out. Its PAW file is pslibrary's, regenerated with an added f projector that was set by agreement with VASP.", "The gap in r²SCAN+rVV10 is usually too narrow, but the 4f levels that are left out, above all Pr's and Tb's, can really lie inside a wide gap, and make the real one narrower still.", "With spin–orbit coupling a gap in r²SCAN+rVV10 is usually too narrow, so it needn't be nearer the real one than the gap without.", "The ground state's values with spin–orbit coupling are our DFT code's without it, plus the changes that VASP finds in r²SCAN, since our DFT code can't add it with our PAW files that hold 4f electrons in the core."], "caution": "Some of these results are doubtful; see the notes after them.", "values": {"refractive_index_at_long_wavelengths": 2.23, "electronic_permittivity": 4.98, "refractive_index_at_589_nm": 2.37, "refractive_index_at_589_nm_by_polarisation": {"perpendicular to the ab plane": 2.27, "along b": 2.42, "along a": 2.42}, "birefringence_at_long_wavelengths": 0.109, "birefringence_at_589_nm": 0.148, "abbe_number": 11, "onset_of_direct_absorption_at_1_per_μm_eV": 3.3, "onset_above_band_gap_eV": 0.42, "onset_of_direct_absorption_at_10_per_μm_eV": 3.45, "direct_absorption_at_589_nm_per_μm": 0, "efficiency_of_an_ideal_solar_cell_0.5_μm_thick_by_direct_absorption_percent": 2.0}, "structure": {"cell": {"a": 7.618, "b": 13.195, "c": 8.308, "beta": 107.82}, "sites": [["Rb", "2a", 0, 0, 0], ["Rb", "4g", 0, 0.3355, 0], ["Pm", "4h", 0, 0.1669, 0.5], ["Ac", "2d", 0, 0.5, 0.5], ["Se", "4i", 0.2218, 0, 0.7045], ["Se", "8j", 0.2417, 0.3268, 0.7052]], "relaxed_in": "r²SCAN+rVV10", "starting_structure": "a calculated one from the Alexandria database"}, "ground_state": {"method": "r²SCAN+rVV10", "program": "our DFT code", "energy_above_hull_meV_per_atom": 6, "magnetic_order_without_4f_moments": "none"}, "notes_on_the_results": {"notes": ["Every transition is moved up by 0.51 eV, which makes the least direct gap 3.20 eV, as in HSE06. The band gap in HSE06 is 2.88 eV, and without phonons nothing is absorbed between the two.", "The transition across r²SCAN+rVV10's least direct gap, at the zone-boundary point k = (0, 1, 0), is weak: its Kane energy 2|p|²/m is 0.04 eV, as a mean over polarisations. That is summed over the 2 transitions within about 0.03 eV of the lowest. The first transition at that point whose mean Kane energy is 1 eV or more lies 0.11 eV higher.", "Some polarisation reaches 1 per μm at 3.29 eV, and at 3.37 eV all of them do, a spread of 0.08 eV. The first polarisation lies along a and the last nearly perpendicular to the ab plane, 86° apart.", "Up to 10 eV, the mean ε₂, smoothed by 0.1 eV, has peaks of 6.7 at 4.1 eV and 8.2 at 6.4 eV.", "Sunlight (AM1.5G) offers 2.6 mA/cm² above the band gap of 2.88 eV, of which a film 500 nm thick on a mirror, with no reflection at its front, absorbs 0.9 by direct transitions. With only the radiative loss of a perfect absorber with that gap, a film's efficiency would be 2.0%. With so indirect a gap a real film also absorbs with a phonon's help, as silicon does, and could be far more efficient.", "Spin–orbit coupling, which is left out, narrows the least direct gap by an estimated 0.07 eV, and may move the onsets by as much.", "The remaining notes are on the crystal's structure and ground state.", "The ground state's band edges weren't searched for again with spin–orbit coupling, so its gap with that may be too wide."]}, "run_times": {"this_property": ["Our DFT code, HSE06 single point with band energies (12 atoms, 3×3×3 k-mesh, bands at 5 k-points): 2.6 min on 32 vCPUs (Intel Xeon).", "Our DFT code, r²SCAN+rVV10 single point with independent-particle optics, 2 runs (12 atoms, 45 k-points): 97 s (1 k-point for the optics, 51 empty bands) and 22 min (91 empty bands, k·p interpolation between the k-points) on 4 vCPUs (Intel Xeon).", "Together these used 3.0 vCPU-hours."]}}